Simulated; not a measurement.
{"formula": "NaLi3SiO4", "space_group": "I4_1/a", "property": "point defect", "of": {"defect": "Mg on Na's site"}, "method": {"name": "r²SCAN supercell at one k-point, searched from several starting structures in PBEsol, corrected for its size, and set against HSE06's band edges", "program": "VASP 6.6.1, with our DFT code for the band edges and the permittivity, and pydefect 0.10.1 for the correction"}, "notes": ["Charges from +1 to −1 were calculated, in a supercell of 72 atoms whose images lie 9.9 Å apart. There, at one mean-value k-point, away from Γ, VASP relaxed eleven defect structures with PBEsol, and then, with r²SCAN, the best at each charge that the defect held. A relaxation stops, often at its first step in the second functional, once it is predicted to gain under 4 meV more in the first or 8 meV in the second, and that gain is counted. One that runs out of steps may have up to 50 meV left. The size correction (after Kumagai and Oba) uses a static permittivity of 7.4 to 8.1 by axis.", "The remaining notes are on the crystal's structure and ground state.", "The gap in r²SCAN is typically 20 to 30% too narrow, by our tests."], "caution": "Some of these results are doubtful; see the notes after them.", "structure": {"origin_choice": 2, "cell": {"a": 10.731, "c": 12.571}, "sites": [["Na", "16f", 0.2214, 0.0136, 0.4046], ["Li", "16f", 0.0003, 0.385, 0.3212], ["Li", "16f", 0.0201, 0.092, 0.056], ["Li", "16f", 0.03, 0.0895, 0.5632], ["Si", "16f", 0.0383, 0.0691, 0.8054], ["O", "16f", 0.0397, 0.3982, 0.9138], ["O", "16f", 0.0519, 0.4234, 0.7009], ["O", "16f", 0.0829, 0.4235, 0.1834], ["O", "16f", 0.0951, 0.4138, 0.453]], "relaxed_in": "r²SCAN", "starting_structure": "a measured one from the Crystallography Open Database"}, "values": {"host_band_gap_eV": 6.47, "stable_charges": [1, 0], "further_charges_may_be_stable": true, "transition_levels": [{"charges": "+1/0", "above_valence_band_eV": null, "below_conduction_band_eV": null}], "formation_energy_with_fermi_level_at_valence_band_top_eV": {"+1": -3.03, "0": null, "-1": 9.28}, "formation_energy_with_fermi_level_in_mid_gap_eV": 0.21, "growth_for_these_energies": {"favours_the_defect": "most", "chemical_potentials_from_elements_at_0_K_eV": {"Mg": -0.7, "Na": -0.14}, "in_equilibrium_with": ["elemental Si", "solid Li₄SiO₄ from the Materials Project", "solid MgO from the Materials Project"]}, "unpaired_electrons": {"+1": 0, "0": 1}}, "ground_state": {"method": "r²SCAN", "program": "our DFT code", "energy_above_hull_meV_per_atom": 0, "magnetic_order": "none"}, "notes_on_the_results": {"notes": ["Aligned by the mean electrostatic potential, HSE06's valence-band top lies 0.82 eV below r²SCAN's, and its conduction-band bottom 0.20 eV above r²SCAN's, whose gap is 5.46 eV with the supercell's settings. Unless it is said below, a deep level stays put while those edges move, so its depth changes by that edge's shift.", "It isn't known whether the defect can turn negative.", "At a charge of +1, it has 5 O at 2.05 to 2.35 Å and 3 Li at 2.74 to 2.95 Å, where Na had 6 O at 2.41 to 2.74 Å and 3 Li at 2.82 to 2.93 Å (of which 1 O is now 3.11 Å away), and lies 0.4 Å off the site. At a charge of 0 the defect has the localised electron. 32% of its orbital is on one Mg, with 30% in all on four O nearby. The Mg's 5 bonds to O, of 2.05 to 2.35 Å, lengthen by between 0.02 and 0.82 Å. The Mg moves 0.24 Å relative to those neighbours.", "At a charge of −1 it or the atoms near it can rearrange, but the best such structure that was found misses being stable by 0.75 eV where it comes nearest: it has 4 O at 2.22 to 2.57 Å and 3 Li at 2.73 to 2.83 Å, where Na had 6 O at 2.41 to 2.74 Å and 3 Li at 2.82 to 2.93 Å (of which 2 O are now 3.07 to 3.12 Å away), and lies 0.4 Å off the site.", "The following capture's numbers are only for information, and aren't settled, since the energy of one of its two charges isn't. At a charge of 0 the defect can capture a hole from the valence-band top, which frees 5.08 eV. The atoms then move, by 4.2 amu^½ Å in mass-weighted distance, and give 1.55 eV to phonons, so the emission peaks at 3.53 eV. Of that relaxation, 0.59 eV is the correction for the cell's size, mostly for the ions' polarisation beyond it. The motion and its forces are only those within the cell. By the forces that set off that motion, the phonons' mean energy is 57 meV, and so the Huang–Rhys factor is 27. That makes the band 0.70 eV wide at half its height in the cold, and 0.78 eV at 300 K. The two states' parabolas cross 2.0 eV up, which is the classical barrier to capture without light. Any error in HSE06's gap passes into these energies.", "At a charge of 0 the electron is loosely trapped. In our tests such ones came out up to 1.1 eV deeper than in HSE06, so that charge's energy and levels aren't settled.", "These numbers aren't settled, and are only for information. With the Fermi level at the valence-band top, the formation energy came out at 2.06 eV at a charge of 0. A localised carrier's energy is from an orbital of the distorted cell without it, and moves with its band edge from r²SCAN to HSE06. Counted from the valence-band top, the runs put the level (+1/0) at 5.08 eV.", "O₂ is taken as no richer than at 1000 K and 1 bar, and all else is at 0 K. With the Fermi level less than 3.03 eV above the valence-band top its energy is below zero, so it would form until it had pushed the Fermi level back.", "Only the nearest neighbours are listed, so longer bonds may be left out. HSE06 often makes so wide a gap too narrow, by a few tenths of an eV or, in the widest, by over 2 eV, so levels may lie further from one edge or both than is given, and one just inside the true gap may be missed. The edges' error also passes into the formation energies of charged states, and of those with a shallow or localised carrier."], "on_the_method": {"known_error": "Twenty donors' levels were 0.15 eV from measured ones on average, but the seven deeper than 0.1 eV were 0.4 off and the worst 1.4; formation energies were 0.5 eV off for Schottky and Frenkel pairs, nearly all in halides, and a like calculation of neutral oxygen vacancies was 0.8 eV off."}}, "run_times": {"this_property": ["Our DFT code, r²SCAN single point (72 atoms, 16 k-points): 7 s on 16 vCPUs (AMD EPYC).", "Our DFT code, HSE06 single point with band energies (72 atoms, 2×2×2 k-mesh, bands at 2 k-points): 4.9 min on 16 vCPUs (AMD EPYC).", "Our DFT code, r²SCAN single point with band energies (72 atoms, 3×3×3 k-mesh, bands at 4 k-points): 11 s on 16 vCPUs (AMD EPYC).", "Our DFT code, r²SCAN DFPT Γ-point phonons, permittivity and Born charges with their ground state (72 atoms, 16 k-points, further k-points of its own for the field's response): 4.5 min on 16 vCPUs (AMD EPYC).", "pydefect, finite-size charge corrections, 15 runs: 2 to 3 s each on 4 vCPUs (AMD EPYC), summing to 44 s.", "Its runs, timed or not, include those on the perfect crystal, and any on an element, but not those behind its hull of competing phases."]}}